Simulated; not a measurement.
{"title": "Next cycle's ligand exchange, on α-cristobalite SiO₂(101) with 4.9 single silanols per nm²: first TaCl₅ binds at O–H and loses Cl as HCl; then H₂O replaces the grafted group's Cl with OH, releasing HCl (four times); and in this step Hf(NMe₂)₄ binds at the grafted group's O–H and loses NMe₂ as HNMe₂", "sort": "next cycle's ligand exchange", "process": "Steps of this sort occur in a precursor's half-cycle of atomic layer deposition. These molecules and this surface are one of many combinations that were calculated for comparison, and need not be a working process.", "equation": "Ta–O–H* + Hf(NMe₂)₄ → Ta–O–Hf(NMe₂)₃* + HNMe₂", "notation": "A star marks what is bound to the surface. The atoms before a grafted atom count the surface's hydrogens that its ligands have taken, and it may be bonded to more. NMe₂ is dimethylamido.", "surface": "α-cristobalite SiO₂(101) with 4.9 single silanols per nm², carrying the product of O–H* + TaCl₅ → O–TaCl₄* + HCl, and then of O–TaCl₄* + H₂O → O–TaCl₃(OH)* + HCl, and then of O–TaCl₃(OH)* + H₂O → O–TaCl₂(OH)₂* + HCl, and then of O–TaCl₂(OH)₂* + H₂O → O–TaCl(OH)₃* + HCl, and then of O–TaCl(OH)₃* + H₂O → O–Ta(OH)₄* + HCl. Its Ta atom is bonded to one O and one OH of the face's own", "molecules": ["TaCl₅, tantalum pentachloride", "H₂O, water", "Hf(NMe₂)₄, tetrakis(dimethylamido)hafnium (TDMAH)", "HNMe₂, dimethylamine"], "series": [{"series": "on α-cristobalite SiO₂(101) with 4.9 single silanols per nm²: first TaCl₅ binds at O–H and loses Cl as HCl; then H₂O replaces the grafted group's Cl with OH, releasing HCl (four times); and in this step M(NMe₂)₄ binds at the grafted group's O–H and loses NMe₂ as HNMe₂", "what_changes": "the central atom M", "here": "Hf"}, {"series": "on α-cristobalite SiO₂(101) with 4.9 single silanols per nm²: first TaCl₅ binds at O–H and loses Cl as HCl; then H₂O replaces the grafted group's Cl with OH, releasing HCl (four times); and in this step HfL₄ binds at the grafted group's O–H and loses L as HL", "what_changes": "the ligand L", "here": "NMe₂"}, {"series": "on α-cristobalite SiO₂(101) with 4.9 single silanols per nm², at a grafted M–OH: Hf(NMe₂)₄ binds at O–H and loses NMe₂ as HNMe₂", "what_changes": "the hydroxide or amide that is grafted beneath", "here": "Ta(OH)₄"}], "method": {"slab": "The slab was cut from the bulk crystal, with two sheets of tetrahedra. Its lowest layers are held at the bulk's places, and their cut bonds are capped with H. Its top was annealed with the learned potential PET-MAD-S 1.6, and r²SCAN+rVV10 then chose among several forms. The cell has r²SCAN+rVV10's own lattice constants. For this record DFT relaxed all but the 40 held atoms of the slab's 120 (TaSi₃₂H₁₉O₆₈), in a periodic cell of 12.86 by 12.86 Å at 99° (1.63 nm²) that is 32.5 Å high.", "dft": "Plane-wave PAW DFT in our DFT code, with a cutoff of 540 eV (around which the plane waves fade out), the Γ point alone, Gaussian smearing of 0.01 eV and a dipole correction. Each gas is one molecule in a box, at the same cutoff. Structures were converged on r²SCAN+rVV10's own forces, to 0.03 eV/Å unless a doubt says otherwise, by our optimiser, in which a learned potential only chooses the next point. Each energy is then a single point with a search for lower electronic states, magnetic ones included. The values in HSE06-D3(BJ), rev-vdW-DF2, RPBE and ωB97M-V are such single points on r²SCAN+rVV10's structures, and not those methods' own minima or saddles. RPBE has no dispersion term, so can put a state that dispersion binds, as it does a large adsorbed molecule, far too high.", "search": "Paths were searched with the potential PET-MAD (PET-MAD-S 1.6, learned from r²SCAN without spin), with D3(BJ) added. From 8 choices of reacting atoms it relaxed 261 poses with the bonds half made, tried to climb from 36 of them to saddles, and drove the bonds from 20 other starts, and found 22 paths, repeats included. The choices were of these sorts: at an OH bonded to one Ta, with that group's own hydrogen; at an OH bonded to one Ta, with the proton of a neighbour, an OH bonded to one Ta. A second learned potential made 161 further searches for saddles and relaxed 200 poses of the adsorbed gas. One of the lowest paths was then tried in DFT. A lower path, or another reaction altogether, may exist. Any barrier between the gas and the path's start wasn't searched for in DFT.", "zero_point_terms": "They are harmonic, from the vibrations of 16 atoms at and around the reacting bonds, with all the others held. Each is for r²SCAN+rVV10's own states, and needn't suit a method whose value is between others. None is given for a value whose free molecule isn't wholly among those atoms."}, "known_errors": ["This sort of step missed our check against measurements. Against 4 measured apparent activation energies, of silanes with silica's OH and of water with Al–CH₃, with zero-point terms added, r²SCAN+rVV10 was off by 0.27 eV on average (31% of their mean size), and too low in 2. On the same structures the error was 0.26 eV (30%) in HSE06-D3(BJ), 0.28 eV (33%) in rev-vdW-DF2, 0.48 eV (56%) in RPBE. Of 5 differences over 0.3 eV between those cases, r²SCAN+rVV10 had the right sign in 3, and was off by 0.45 eV (55%) on average. One reference was measured in supercritical CO₂, and one is our slope through two measured rates. No barrier of a metal precursor, or on a nitride, was checked. As a rough test of energies, one molecule's ligand exchanges in r²SCAN+rVV10 released this share of a whole cycle's measured heat, which includes the film's condensation: 72% for Al₂O₃.", "In 97 random steps of this kind, searched with one potential, a second search with twice the tries found a path more than 0.1 eV lower, or one with no barrier, in 16, where barriers averaged 0.9 eV. Three slower ones hadn't ended, and neither search can find a mechanism that wasn't among its routes.", "On our structures, mostly of non-metals, VASP's single points repeated 133 of r²SCAN+rVV10's barriers to 0.008 eV on average (1% of their mean size), and 159 reaction energies to 0.012 eV (1%). A finer k-mesh moved such values by under 0.01 eV on average (under 1%), and by 0.17 eV at most.", "Energies are electronic ones, extrapolated to no smearing, with no zero-point, thermal or entropy terms and no spin–orbit coupling. They hold for this slab and coverage, and the slab's size wasn't varied for this case."], "doubts": ["Some of these results are doubtful; see the notes after them."], "reacting_bonds": {"site_and_mechanism": "at an OH bonded to one Ta, with that group's own hydrogen", "bonds_to_form": ["H118–N123", "Hf121–O117"], "bonds_to_break": ["O117–H118"], "bonds_free_to_break_or_stay": ["Hf121–N123"]}, "outcome": "No barrier was found along this path. DFT followed it downhill to the reacted state. It starts 0.21 eV below the reactants apart, with the gas's nearest atom 2.5 Å from one of the surface's. The path's largest rise is from the path's end to the products apart.", "values": [{"quantity": "barrier from the path's start to its end", "definition": "No saddle was found, in r²SCAN+rVV10. The other methods didn't test that.", "eV": {"r²SCAN+rVV10": 0.0}}, {"quantity": "largest rise", "definition": "Each method's own largest rise from one state to a later one, between the reactants and the products, among the states that it calculated. In r²SCAN+rVV10 it's from the path's end to the products apart.", "eV": {"r²SCAN+rVV10": 0.82, "HSE06-D3(BJ)": 0.72, "rev-vdW-DF2": 0.7, "RPBE": 0.0, "ωB97M-V": 0.85}, "agreement": "The slab's 4 methods with dispersion span 0.15 eV, or 18% of r²SCAN+rVV10's value.", "zero_point_term_to_add_eV": {"r²SCAN+rVV10": -0.1}}, {"quantity": "reaction energy", "definition": "The energy of the products apart less that of the reactants apart. It's negative where the step releases energy. The surface after was relaxed from this path's end, and may not be in its lowest form.", "eV": {"r²SCAN+rVV10": -1.68, "HSE06-D3(BJ)": -1.74, "rev-vdW-DF2": -1.54, "RPBE": -0.94, "ωB97M-V": -1.69}, "agreement": "The slab's 4 methods with dispersion agree on the sign, and span 0.20 eV, or 12% of r²SCAN+rVV10's value. RPBE, without dispersion, has the same sign as r²SCAN+rVV10."}, {"quantity": "reaction energy to the lowest product found", "definition": "The same equation's energy, to the lowest product of a separate search over sites and conformers, which a learned potential proposed and DFT relaxed. No path to that product was calculated. This case's series take this value. Its route or site, before it relaxed: at an OH on Ta, with the proton of a neighbour, an OH bonded to one Si and one Ta, with the protons on and beside the graft free to move. In it O103 is bonded to Si81 and Ta110; O111 is bonded to H113, Ta110 and Hf121; H113 is bonded to O111; O114 is bonded to H116 and Ta110; H116 is bonded to O114; O117 is bonded to H118, Ta110 and Hf121; H118 is bonded to O117; O119 is bonded to H120, Ta110 and Hf121; H120 is bonded to O119; Hf121 is bonded to N132, N150, N141, O119, O111 and O117.", "eV": {"r²SCAN+rVV10": -2.19, "HSE06-D3(BJ)": -2.14, "rev-vdW-DF2": -1.9, "RPBE": -1.09, "ωB97M-V": -2.3}, "agreement": "The slab's 4 methods with dispersion agree on the sign, and span 0.40 eV, or 18% of r²SCAN+rVV10's value. RPBE, without dispersion, has the same sign as r²SCAN+rVV10."}, {"quantity": "reaction energy before anything leaves", "definition": "The energy of the path's end less that of the reactants apart.", "eV": {"r²SCAN+rVV10": -2.5, "HSE06-D3(BJ)": -2.46, "rev-vdW-DF2": -2.23, "RPBE": -0.76, "ωB97M-V": -2.55}, "agreement": "The slab's 4 methods with dispersion agree on the sign, and span 0.32 eV, or 13% of r²SCAN+rVV10's value. RPBE, without dispersion, has the same sign as r²SCAN+rVV10."}, {"quantity": "desorption energy of what leaves", "definition": "The energy of the products apart less that of the path's end. It includes the surface's relaxation afterwards, and no barrier to it was searched for.", "eV": {"r²SCAN+rVV10": 0.82, "HSE06-D3(BJ)": 0.72, "rev-vdW-DF2": 0.7, "RPBE": -0.18, "ωB97M-V": 0.85}, "agreement": "The slab's 4 methods with dispersion agree on the sign, and span 0.15 eV, or 18% of r²SCAN+rVV10's value. RPBE, without dispersion, has the opposite sign to r²SCAN+rVV10.", "zero_point_term_to_add_eV": {"r²SCAN+rVV10": -0.1}}], "notes": ["In the search for the lowest product the protons around the graft could move. So its bridging O usually keeps an H, with a neighbouring group having lost one instead, and the graft can gain a further bond to the surface. The equation shows neither."], "states": {"about": "All of these are r²SCAN+rVV10's, unless a key names another method. An atom's number is its place in the cell, and a bonded neighbour is any atom within about 1.3 times the sum of the covalent radii, which at a saddle can be a mere contact. Energies count from the surface before the step, with any arriving gas far away. Stiff vibrations are the harmonic ones above 1300 cm⁻¹, of the atoms around the reacting bonds alone. A slab's gap and edges are those of the whole thin slab at its k-points, surface states and underside included, so they aren't the material's own. Where a molecule has no bound empty level, its LUMO is a state of its box. The dipole is the whole cell's, and is positive where its positive end is on top.", "in_order": [{"state": "the surface before the step", "is": "a minimum", "lengths_Å": {"O117–H118": 0.96}, "stiff_vibrations_per_cm": [3869], "bonded_neighbours_Å": {"O117": "H118 0.96, Ta110 1.88", "H118": "O117 0.96"}, "bader_charges_e": {"O117": -1.17, "H118": 0.61}, "gap_eV": {"r²SCAN+rVV10": 5.81, "HSE06-D3(BJ)": 7.07}, "band_edges_from_the_vacuum_eV": {"r²SCAN+rVV10": {"highest_filled": -7.49, "lowest_empty": -1.68}, "HSE06-D3(BJ)": {"highest_filled": -8.39, "lowest_empty": -1.32}}, "dipole_e_Å": 0.21}, {"state": "the arriving gas", "is": "a molecule of HfC₈H₂₄N₄", "lengths_Å": {"Hf121–N123": 2.03}, "bonded_neighbours_Å": {"Hf121": "N123 2.03, N141 2.03, N150 2.04, N132 2.04", "N123": "C124 1.44, C122 1.45, Hf121 2.03"}, "bader_charges_e": {"Hf121": 2.4, "N123": -1.27}, "homo_lumo_gap_eV": {"r²SCAN+rVV10": 4.44, "HSE06-D3(BJ)": 4.79}}, {"state": "the path's start", "is": "no minimum, but the point from which DFT's free relaxation began, as the potential's search placed it", "energy_eV": -0.21, "lengths_Å": {"H118–N123": 2.77, "Hf121–O117": 4.71, "O117–H118": 0.96, "Hf121–N123": 2.05}}, {"state": "the path's end", "is": "a minimum", "energy_eV": -2.5, "lengths_Å": {"H118–N123": 1.02, "Hf121–O117": 2.1, "O117–H118": 2.65, "Hf121–N123": 2.47}, "bonded_neighbours_Å": {"O117": "Ta110 1.80, Hf121 2.10", "H118": "N123 1.02", "Hf121": "N141 2.00, N150 2.04, N132 2.06, N123 2.47, O117 2.10", "N123": "H118 1.02, C122 1.47, C124 1.48, Hf121 2.47"}, "bader_charges_e": {"O117": -1.2, "H118": 0.38, "Hf121": 2.47, "N123": -1.1}, "gap_eV": {"r²SCAN+rVV10": 3.35, "HSE06-D3(BJ)": 4.3}, "dipole_e_Å": 0.17}, {"state": "the surface after the step", "is": "a minimum", "lengths_Å": {"Hf121–O117": 2.02}, "bonded_neighbours_Å": {"O117": "Ta110 1.83, Hf121 2.02", "Hf121": "N141 2.00, N132 2.01, N150 2.01, O117 2.02, C140 2.81"}, "bader_charges_e": {"O117": -1.23, "Hf121": 2.44}, "gap_eV": {"r²SCAN+rVV10": 3.72, "HSE06-D3(BJ)": 4.71}, "band_edges_from_the_vacuum_eV": {"r²SCAN+rVV10": {"highest_filled": -5.1, "lowest_empty": -1.37}, "HSE06-D3(BJ)": {"highest_filled": -5.72, "lowest_empty": -1.01}}, "dipole_e_Å": 0.41}, {"state": "the leaving gas", "is": "a molecule of C₂H₇N", "lengths_Å": {"H118–N123": 1.01}, "bonded_neighbours_Å": {"H118": "N123 1.01", "N123": "H118 1.01, C122 1.45, C124 1.45"}, "bader_charges_e": {"H118": 0.34, "N123": -1.03}, "homo_lumo_gap_eV": {"r²SCAN+rVV10": 5.15, "HSE06-D3(BJ)": 5.6}}]}, "structures": {"about": "Positions in Å of the reacting groups and the atoms that hold them, with the vacuum along +z. The slab is periodic in its plane, so two bonded atoms may be printed a cell apart. The minima and saddles are r²SCAN+rVV10's.", "the path's start": "Ta110 2.56 11.22 15.57; O117 1.22 10.86 16.84; H118 0.96 11.30 17.65; Hf121 -0.03 10.83 21.38; C122 -1.42 12.55 19.36; N123 -0.13 12.33 19.99; C124 0.79 13.43 19.73; H125 -1.88 13.49 19.68; H126 -1.35 12.58 18.26; H127 -2.11 11.74 19.61; H128 0.98 13.56 18.65; H129 1.74 13.25 20.22; H130 0.39 14.39 20.09; C131 -2.51 9.91 23.11; N132 -1.54 10.92 22.74; C133 -1.72 12.14 23.49; H134 -3.54 10.25 22.92; H135 -2.34 9.00 22.55; H136 -2.45 9.67 24.18; H137 -0.98 12.90 23.21; H138 -1.62 11.98 24.57; H139 -2.72 12.58 23.33; C140 -0.55 8.69 19.11; N141 -0.15 9.03 20.46; C142 0.29 7.86 21.20; H143 -0.90 9.58 18.58; H144 -1.37 7.96 19.11; H145 0.27 8.26 18.53; H146 0.60 8.13 22.21; H147 -0.51 7.11 21.29; H148 1.15 7.36 20.71; C149 2.91 10.80 21.64; N150 1.70 11.00 22.43; C151 1.99 11.20 23.83; H152 2.66 10.63 20.59; H153 3.57 11.68 21.68; H154 3.49 9.93 21.99; H155 1.06 11.33 24.39; H156 2.53 10.35 24.26; H157 2.61 12.09 23.99", "the path's end": "Ta110 2.52 11.24 15.57; O117 1.24 11.03 16.83; H118 -0.84 11.72 15.34; Hf121 -0.40 10.01 17.67; C122 -2.78 11.70 15.97; N123 -1.33 11.78 16.23; C124 -1.00 13.10 16.81; H125 -3.31 11.83 16.91; H126 -3.10 12.48 15.27; H127 -3.04 10.73 15.56; H128 -1.43 13.92 16.23; H129 0.08 13.22 16.86; H130 -1.42 13.15 17.82; C131 -3.34 9.33 18.53; N132 -2.18 10.19 18.67; C133 -2.44 11.26 19.61; H134 -4.22 9.88 18.17; H135 -3.13 8.52 17.82; H136 -3.62 8.87 19.49; H137 -1.54 11.86 19.77; H138 -2.75 10.88 20.59; H139 -3.25 11.94 19.27; C140 -1.07 8.36 15.31; N141 -0.47 8.30 16.62; C142 0.20 7.04 16.86; H143 -1.57 9.32 15.14; H144 -1.83 7.58 15.18; H145 -0.33 8.24 14.51; H146 0.66 7.04 17.85; H147 -0.51 6.20 16.81; H148 0.98 6.85 16.11; C149 2.16 9.28 19.16; N150 0.73 9.50 19.28; C151 0.32 9.37 20.67; H152 2.47 9.24 18.11; H153 2.75 10.06 19.66; H154 2.45 8.32 19.62; H155 -0.75 9.49 20.76; H156 0.59 8.38 21.07; H157 0.82 10.12 21.31"}, "notes_on_the_results": {"doubts": ["This path's product lies 0.5 eV above the lowest that was found in r²SCAN+rVV10, so the rise to it is this path's alone, and the step's may be far lower."]}, "run_times": ["search for the lowest product with the learned potential PET-MAD and D3(BJ), 6 runs (118 to 157 atoms): 297 to 679 s each on 16 vCPUs (AMD EPYC, Intel Xeon).", "first guesses at the step's saddles with the learned potential PET-MAD and D3(BJ), 6 runs (118 to 157 atoms): 341 to 601 s each on 16 vCPUs (AMD EPYC, Intel Xeon).", "relaxations with a learned potential, and not DFT, 7 runs (116 to 157 atoms): 19 to 84 s each on one shared H100.", "checks of the proposed structures with the learned potential PET-MAD and D3(BJ), 7 runs (118 to 157 atoms): 33 to 865 s each on 8 vCPUs (AMD EPYC).", "r²SCAN+rVV10 relaxation in our DFT code, with the learned potential PET-MAD choosing the steps, 37 runs (112 to 157 atoms): 32 to 512 s each on 16 vCPUs (AMD EPYC, Intel Xeon).", "r²SCAN+rVV10 single point in our DFT code, with a search for lower electronic states, 39 runs (112 to 157 atoms): 43 to 352 s each on 16 vCPUs (AMD EPYC, Intel Xeon).", "r²SCAN+rVV10 relaxation of a molecule in our DFT code, with the learned potential PET-MAD choosing the steps, 4 runs (3 to 10 atoms): 12 to 19 s each on 8 vCPUs (AMD EPYC).", "r²SCAN+rVV10 single point of a molecule in our DFT code, with a search for lower electronic states, 4 runs (3 to 10 atoms): 15 to 27 s each on 8 vCPUs (AMD EPYC).", "search for the step's paths with the learned potential PET-MAD and D3(BJ) (157 atoms): 8,779 s on 16 vCPUs (AMD EPYC).", "searches for saddles and their ends with a learned potential, and not DFT, 3 runs (157 atoms): 31 to 254 s each on one shared H100.", "turning groups about their bonds, with no energies: 4 s on 4 vCPUs (AMD EPYC).", "r²SCAN+rVV10 relaxation of a molecule in our DFT code, with the learned potential PET-MAD choosing the steps (37 atoms): 97 s on 16 vCPUs (AMD EPYC).", "r²SCAN+rVV10 single point of a molecule in our DFT code, with a search for lower electronic states (37 atoms): 53 s on 16 vCPUs (AMD EPYC).", "r²SCAN+rVV10 search for saddles and their ends in our DFT code, with the learned potential PET-MAD choosing the steps (157 atoms): 933 s on 16 vCPUs (Intel Xeon).", "relaxations with the learned potential PET-MAD and D3(BJ), 2 runs (147 atoms): 62 to 253 s each on 16 vCPUs (AMD EPYC).", "rev-vdW-DF2 single point in our DFT code, with a search for lower electronic states, 2 runs (120 to 147 atoms): 57 to 66 s each on 16 vCPUs (AMD EPYC).", "RPBE single point in our DFT code, with a search for lower electronic states, 2 runs (120 to 147 atoms): 40 to 115 s each on 16 vCPUs (AMD EPYC, Intel Xeon).", "HSE06-D3(BJ) single point in our DFT code, with a search for lower electronic states (147 atoms): 17 s on one H100.", "ωB97M-V single point in our DFT code, with a search for lower electronic states (147 atoms): 44 s on one H100.", "rev-vdW-DF2 single point of a molecule in our DFT code, with a search for lower electronic states (37 atoms): 39 s on 16 vCPUs (AMD EPYC).", "RPBE single point of a molecule in our DFT code, with a search for lower electronic states (37 atoms): 22 s on 16 vCPUs (AMD EPYC).", "HSE06-D3(BJ) single point of a molecule in our DFT code, with a search for lower electronic states (37 atoms): 14 s on one H200.", "ωB97M-V single point of a molecule in our DFT code, with a search for lower electronic states (37 atoms): 29 s on one H200.", "rev-vdW-DF2 single point of a molecule in our DFT code, with a search for lower electronic states (10 atoms): 14 s on 8 vCPUs (AMD EPYC).", "RPBE single point of a molecule in our DFT code, with a search for lower electronic states (10 atoms): 8 s on 8 vCPUs (AMD EPYC).", "HSE06-D3(BJ) single point of a molecule in our DFT code, with a search for lower electronic states (10 atoms): 17 s on 8 vCPUs (AMD EPYC).", "ωB97M-V single point of a molecule in our DFT code, with a search for lower electronic states (10 atoms): 44 s on 8 vCPUs (AMD EPYC).", "HSE06-D3(BJ) single point in our DFT code, with a search for lower electronic states (120 atoms): 15 s on one H200.", "ωB97M-V single point in our DFT code, with a search for lower electronic states (120 atoms): 32 s on one H200.", "rev-vdW-DF2 single points on 2 structures in our DFT code, with a search for lower electronic states (157 atoms): 150 s on 16 vCPUs (AMD EPYC).", "RPBE single points on 2 structures in our DFT code, with a search for lower electronic states (157 atoms): 123 s on 16 vCPUs (AMD EPYC).", "HSE06-D3(BJ) single points on 2 structures in our DFT code, with a search for lower electronic states (157 atoms): 30 s on one H200.", "ωB97M-V single points on 2 structures in our DFT code, with a search for lower electronic states (157 atoms): 89 s on one H200.", "r²SCAN+rVV10 force constants by finite differences in our DFT code, 4 runs (37 to 157 atoms): 311 to 1,628 s each on 16 vCPUs (AMD EPYC).", "r²SCAN+rVV10 force constants by finite differences in our DFT code (10 atoms): 145 s on 8 vCPUs (AMD EPYC)."]}